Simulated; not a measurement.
{"series": "Wet etching by H₂SO₄, with 3 further water molecules: MO₂(OH)–OMO₂OH", "what_changes": "the element M", "about": "These values are gathered from the members' own records, and the series may have further members that aren't given here. A pair of members is compared in the methods that have both. The methods disagree on it if two put it in opposite orders, each by more than any stated margin, and it's otherwise too close to tell if one is within that margin. Signs are counted likewise. A percentage is null where the mean size is within the margin. Agreement between methods doesn't show that they're right.", "quantities": [{"quantity": "the free-energy barrier at 25 °C, in kJ/mol, as the largest rise from the separate reactants, their complex or an intermediate", "methods_and_checks": ["Each cluster is a free molecule, whose name gives the bond that breaks after a dash, or as atoms 1 and 2 of its SMILES, and one step's rate isn't a film's etch rate. The functionals' values are def2-TZVPD single points by PySCF 2.15.1, in SMD water unless another continuum is named, on B3LYP-D4's structures, which a learned potential proposed, and with B3LYP-D4's vibrations. Any CCSD(T) is Psi4 1.11's DLPNO, with MP2's correction to the basis limit and ωB97M-V's solvation. The separate reactants are the cluster alone, and the etchant with its waters, each at 1 mol/L but for water, which is pure. Every method's barrier is along the path whose top is the lowest found by ωB97M-V, though it may start from a minimum beside that path, and every method's highest free energy is on that same path, which needn't be the lowest by the other methods. These calculations missed their check against measurements. ωB97M-V's barriers are 13 kJ/mol (17%) off on average for molecules in water, and order 49 of 53 clearly different pairs rightly, but its differences are about as far off as the measured ones are large. Against films' etch rates it's 27 kJ/mol (30%) off for Si, Ge and their compounds, and 44 (54%) too low for metals' oxides. It orders only 24 of 35 clear pairs of films rightly, and wrongly makes nitride faster than silica in dilute HF, and Ge slower than Si in H₂O₂.", "A metal starts with at most four neighbours here, fewer than it has in many solids, and so may react far more easily than its film. Its levels include its uptake of water, which is taken to be fast, so they aren't like for like with a nonmetal's. It can take up only the case's own few waters, which it shares with any second metal, so it may still have too few.", "The etchant's parts start together, and the cost of bringing them together from a dilute bath is left out."], "members": [{"member": "MoO₂(OH)–OMoO₂OH", "note": "Binding first. Its zero leaves out the coming together of HSO₄⁻ and H₃O⁺ from a dilute bath, whose free energy is +21 kJ/mol by ωB97M-V at 1 mol/L, from three waters round each.", "ωB97M-V": 39.6, "PBE0-D3(BJ)": 53.6, "r²SCAN-D4": 41.0, "LC-ωPBE-D3(BJ)": 41.4, "ωB97M-V in C-PCM": 50.6}, {"member": "WO₂(OH)–OWO₂OH", "note": "Binding first. Its zero leaves out the coming together of HSO₄⁻ and H₃O⁺ from a dilute bath, whose free energy is +21 kJ/mol by ωB97M-V at 1 mol/L, from three waters round each.", "ωB97M-V": 36.4, "PBE0-D3(BJ)": 34.8, "r²SCAN-D4": 38.7, "LC-ωPBE-D3(BJ)": 37.7, "ωB97M-V in C-PCM": 37.3}], "agreement": {"margin": 4.0, "all methods": {"on_each_member's_sign": {"agree": 2, "disagree": 0}, "on_each_pair's_order": {"agree": 0, "disagree": 0, "too_close_to_tell": 1}}, "PBE0-D3(BJ) against ωB97M-V": {"on_each_member's_sign": {"agree": 2, "disagree": 0}, "on_each_pair's_order": {"agree": 0, "disagree": 0, "too_close_to_tell": 1}, "mean_difference": 6.2, "mean_absolute_difference_as_percent_of_the_mean_size": 20.5, "mean_absolute_difference_in_changes_between_members_as_percent_of_their_mean_size": null}, "r²SCAN-D4 against ωB97M-V": {"on_each_member's_sign": {"agree": 2, "disagree": 0}, "on_each_pair's_order": {"agree": 0, "disagree": 0, "too_close_to_tell": 1}, "mean_difference": 1.85, "mean_absolute_difference_as_percent_of_the_mean_size": 4.9, "mean_absolute_difference_in_changes_between_members_as_percent_of_their_mean_size": null}, "LC-ωPBE-D3(BJ) against ωB97M-V": {"on_each_member's_sign": {"agree": 2, "disagree": 0}, "on_each_pair's_order": {"agree": 0, "disagree": 0, "too_close_to_tell": 1}, "mean_difference": 1.55, "mean_absolute_difference_as_percent_of_the_mean_size": 4.1, "mean_absolute_difference_in_changes_between_members_as_percent_of_their_mean_size": null}, "ωB97M-V in C-PCM against ωB97M-V": {"on_each_member's_sign": {"agree": 2, "disagree": 0}, "on_each_pair's_order": {"agree": 0, "disagree": 0, "too_close_to_tell": 1}, "mean_difference": 5.95, "mean_absolute_difference_as_percent_of_the_mean_size": 15.7, "mean_absolute_difference_in_changes_between_members_as_percent_of_their_mean_size": null}}}, {"quantity": "the path's highest free energy above the separate reactants at 25 °C, in kJ/mol", "methods_and_checks": ["Each cluster is a free molecule, whose name gives the bond that breaks after a dash, or as atoms 1 and 2 of its SMILES, and one step's rate isn't a film's etch rate. The functionals' values are def2-TZVPD single points by PySCF 2.15.1, in SMD water unless another continuum is named, on B3LYP-D4's structures, which a learned potential proposed, and with B3LYP-D4's vibrations. Any CCSD(T) is Psi4 1.11's DLPNO, with MP2's correction to the basis limit and ωB97M-V's solvation. The separate reactants are the cluster alone, and the etchant with its waters, each at 1 mol/L but for water, which is pure. Every method's barrier is along the path whose top is the lowest found by ωB97M-V, though it may start from a minimum beside that path, and every method's highest free energy is on that same path, which needn't be the lowest by the other methods. These calculations missed their check against measurements. ωB97M-V's barriers are 13 kJ/mol (17%) off on average for molecules in water, and order 49 of 53 clearly different pairs rightly, but its differences are about as far off as the measured ones are large. Against films' etch rates it's 27 kJ/mol (30%) off for Si, Ge and their compounds, and 44 (54%) too low for metals' oxides. It orders only 24 of 35 clear pairs of films rightly, and wrongly makes nitride faster than silica in dilute HF, and Ge slower than Si in H₂O₂.", "A metal starts with at most four neighbours here, fewer than it has in many solids, and so may react far more easily than its film. Its levels include its uptake of water, which is taken to be fast, so they aren't like for like with a nonmetal's. It can take up only the case's own few waters, which it shares with any second metal, so it may still have too few.", "The etchant's parts start together, and the cost of bringing them together from a dilute bath is left out."], "members": [{"member": "MoO₂(OH)–OMoO₂OH", "ωB97M-V": 29.3, "PBE0-D3(BJ)": 53.6, "r²SCAN-D4": 37.1, "LC-ωPBE-D3(BJ)": 32.8, "ωB97M-V in C-PCM": 7.2}, {"member": "WO₂(OH)–OWO₂OH", "ωB97M-V": -11.0, "PBE0-D3(BJ)": 5.6, "r²SCAN-D4": -9.4, "LC-ωPBE-D3(BJ)": -11.6, "ωB97M-V in C-PCM": -49.9}], "agreement": {"margin": 4.0, "all methods": {"on_each_member's_sign": {"agree": 1, "disagree": 1}, "on_each_pair's_order": {"agree": 1, "disagree": 0}}, "PBE0-D3(BJ) against ωB97M-V": {"on_each_member's_sign": {"agree": 1, "disagree": 1}, "on_each_pair's_order": {"agree": 1, "disagree": 0}, "mean_difference": 20.5, "mean_absolute_difference_as_percent_of_the_mean_size": 101.5, "mean_absolute_difference_in_changes_between_members_as_percent_of_their_mean_size": 19.1}, "r²SCAN-D4 against ωB97M-V": {"on_each_member's_sign": {"agree": 2, "disagree": 0}, "on_each_pair's_order": {"agree": 1, "disagree": 0}, "mean_difference": 4.7, "mean_absolute_difference_as_percent_of_the_mean_size": 23.3, "mean_absolute_difference_in_changes_between_members_as_percent_of_their_mean_size": 15.4}, "LC-ωPBE-D3(BJ) against ωB97M-V": {"on_each_member's_sign": {"agree": 2, "disagree": 0}, "on_each_pair's_order": {"agree": 1, "disagree": 0}, "mean_difference": 1.45, "mean_absolute_difference_as_percent_of_the_mean_size": 10.2, "mean_absolute_difference_in_changes_between_members_as_percent_of_their_mean_size": 10.2}, "ωB97M-V in C-PCM against ωB97M-V": {"on_each_member's_sign": {"agree": 2, "disagree": 0}, "on_each_pair's_order": {"agree": 1, "disagree": 0}, "mean_difference": -30.5, "mean_absolute_difference_as_percent_of_the_mean_size": 151.4, "mean_absolute_difference_in_changes_between_members_as_percent_of_their_mean_size": 41.7}}}, {"quantity": "the free energy of the whole reaction with the neutral reagent, between separate molecules with no explicit water at 25 °C, in kJ/mol", "methods_and_checks": ["Each cluster is a free molecule, whose name gives the bond that breaks after a dash, or as atoms 1 and 2 of its SMILES, and one step's rate isn't a film's etch rate. The functionals' values are def2-TZVPD single points by PySCF 2.15.1, in SMD water unless another continuum is named, on B3LYP-D4's structures, which a learned potential proposed, and with B3LYP-D4's vibrations. Any CCSD(T) is Psi4 1.11's DLPNO, with MP2's correction to the basis limit and ωB97M-V's solvation. The separate reactants are the cluster alone, and the etchant with its waters, each at 1 mol/L but for water, which is pure.", "Against eight measured equilibria, ωB97M-V's net reactions are 28 kJ/mol (109%) too favourable for the four in which HF replaces a borate's OH, and 6 (47%) off on average for the rest."], "members": [{"member": "MoO₂(OH)–OMoO₂OH", "ωB97M-V": 17.0, "PBE0-D3(BJ)": 20.4, "r²SCAN-D4": 20.6, "LC-ωPBE-D3(BJ)": 17.7, "CCSD(T)": 22.5, "ωB97M-V in C-PCM": 20.1}, {"member": "WO₂(OH)–OWO₂OH", "ωB97M-V": 26.8, "PBE0-D3(BJ)": 27.9, "r²SCAN-D4": 27.9, "LC-ωPBE-D3(BJ)": 26.7, "CCSD(T)": 32.3, "ωB97M-V in C-PCM": 28.4}], "agreement": {"margin": 4.0, "all methods": {"on_each_member's_sign": {"agree": 2, "disagree": 0}, "on_each_pair's_order": {"agree": 1, "disagree": 0}}, "PBE0-D3(BJ) against ωB97M-V": {"on_each_member's_sign": {"agree": 2, "disagree": 0}, "on_each_pair's_order": {"agree": 1, "disagree": 0}, "mean_difference": 2.25, "mean_absolute_difference_as_percent_of_the_mean_size": 10.3, "mean_absolute_difference_in_changes_between_members_as_percent_of_their_mean_size": 23.5}, "r²SCAN-D4 against ωB97M-V": {"on_each_member's_sign": {"agree": 2, "disagree": 0}, "on_each_pair's_order": {"agree": 1, "disagree": 0}, "mean_difference": 2.35, "mean_absolute_difference_as_percent_of_the_mean_size": 10.7, "mean_absolute_difference_in_changes_between_members_as_percent_of_their_mean_size": 25.5}, "LC-ωPBE-D3(BJ) against ωB97M-V": {"on_each_member's_sign": {"agree": 2, "disagree": 0}, "on_each_pair's_order": {"agree": 1, "disagree": 0}, "mean_difference": 0.3, "mean_absolute_difference_as_percent_of_the_mean_size": 1.8, "mean_absolute_difference_in_changes_between_members_as_percent_of_their_mean_size": 8.2}, "CCSD(T) against ωB97M-V": {"on_each_member's_sign": {"agree": 2, "disagree": 0}, "on_each_pair's_order": {"agree": 1, "disagree": 0}, "mean_difference": 5.5, "mean_absolute_difference_as_percent_of_the_mean_size": 25.1, "mean_absolute_difference_in_changes_between_members_as_percent_of_their_mean_size": 0.0}, "ωB97M-V in C-PCM against ωB97M-V": {"on_each_member's_sign": {"agree": 2, "disagree": 0}, "on_each_pair's_order": {"agree": 1, "disagree": 0}, "mean_difference": 2.35, "mean_absolute_difference_as_percent_of_the_mean_size": 10.7, "mean_absolute_difference_in_changes_between_members_as_percent_of_their_mean_size": 15.3}}}]}